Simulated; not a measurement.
{"formula": "Ba3SnTeS4", "space_group": "Cmcm", "property": "point defect", "of": {"defect": "S vacancy", "site": ["S", "8g", 0.2264, 0.2313, 0.25]}, "method": {"name": "DD-RSH-CAM supercell at one k-point, with the atoms held where r²SCAN+rVV10 left them after a search in PBEsol, and corrected for its size", "program": "VASP 6.6.1, with our DFT code for the band gap and the permittivities, and pydefect 0.10.1 for the correction", "known_error": "Seven anion vacancies' levels were 0.2 eV from measured ones on average."}, "notes": ["Only the nearest neighbours are listed, so longer bonds may be left out.", "The remaining notes are on the crystal's structure and ground state.", "The gap in r²SCAN+rVV10 is typically 20 to 30% too narrow, by our tests.", "With spin–orbit coupling a gap in r²SCAN+rVV10 is usually too narrow, so it needn't be nearer the real one than the gap without."], "caution": "Some of these results are doubtful; see the notes after them.", "values": {"host_band_gap_eV": 3.37, "stable_charges": [2, 0], "further_charges_may_be_stable": true, "transition_levels": [{"charges": "+2/0", "above_valence_band_eV": 1.15, "below_conduction_band_eV": 2.22}]}, "structure": {"cell": {"a": 6.968, "b": 16.442, "c": 9.795}, "sites": [["Ba", "4c", 0, 0.0498, 0.25], ["Ba", "8f", 0, 0.3456, 0.0164], ["Sn", "4c", 0, 0.8162, 0.25], ["Te", "4c", 0, 0.504, 0.25], ["S", "8f", 0, 0.1068, 0.5475], ["S", "8g", 0.2264, 0.2313, 0.25]], "relaxed_in": "r²SCAN+rVV10", "starting_structure": "a calculated one from the Open Quantum Materials Database"}, "ground_state": {"method": "r²SCAN+rVV10", "program": "our DFT code", "energy_above_hull_meV_per_atom": 10, "magnetic_order": "none"}, "notes_on_the_results": {"notes": ["Charges from +2 to 0 were calculated, in a supercell of 54 atoms whose images lie 9.8 Å apart. There, at one mean-value k-point, away from Γ, VASP relaxed six defect structures with PBEsol, and then, with r²SCAN+rVV10, the best at each charge that the defect held. A relaxation stops, often at its first step in the second functional, once it is predicted to gain under 4 meV more in the first or 8 meV in the second, and that gain is counted. One that runs out of steps may have up to 50 meV left. The size correction (after Kumagai and Oba) uses a static permittivity of 13 to 27 by axis. Of two sites it is on the one that is lowest at a charge of +2, by 1.17 eV in PBEsol. Its other charges were started only there, and on another site its levels may differ.", "VASP then ran DD-RSH-CAM on three of the defect's structures and on the perfect cell, with the atoms held. Those are the states that were stable in r²SCAN or might become so, and the hybrid hasn't tested any other charge. The valence-band top is the perfect cell's highest level, moved by r²SCAN's step from its k-point to the true top, and the gap of 3.4 eV is DD-RSH-CAM's by our DFT code. These values leave out spin–orbit coupling, which narrows the ground state's gap by 0.13 eV. DD-RSH-CAM's share of exact exchange falls from 100% at short range to 19% at long range, which is the inverse of the crystal's electronic permittivity, and is half way between at 0.4 Å.", "As the Fermi level rises through the gap, the defect's charge goes from +2 to 0. (+2/0) lies 1.15 eV above the valence-band top and 2.22 eV below the conduction-band bottom. It takes more than one electron at once (negative U), and there the charge +1 lies 0.50 eV higher. No negative state was found to be stable in the gap.", "Counting from the valence-band top, the study from r²SCAN+rVV10's energies, in HSE06's gap of 2.8 eV, has (+2/0) at 0.71 eV. That puts (+2/0) 2.05 eV below HSE06's conduction-band bottom.", "At a charge of +2, one Sn atom nearby moves 1.1 Å away from the site, and then has 3 S at 2.36 Å and 1 Te at 2.88 Å. At a charge of 0, its nearest Sn (at first 2.36 Å away) moves about 0.7 Å inwards.", "No run was made at a negative charge, since the search stops where PBEsol shows no level of the defect's own for more electrons, so such a state isn't ruled out."]}, "run_times": {"this_property": ["Our DFT code, r²SCAN DFPT permittivity and Born charges with their ground state (18 atoms, 36 k-points, further k-points of its own for the field's response): 70 s on 16 vCPUs (AMD EPYC).", "Our DFT code, RPA@r²SCAN dielectric matrix at one q-point with its ground state (18 atoms, 3 k-points, 2,340 empty bands, 100 eV screening cutoff): 73 s on 16 vCPUs (AMD EPYC).", "Our DFT code, DD-RSH-CAM single point (18 atoms, 32 k-points): 2.5 min on 32 vCPUs (Intel Xeon).", "Our DFT code, r²SCAN single point, 2 runs (18 atoms): 21 s (72 k-points) and 22 s (24 k-points) on 4 vCPUs (AMD EPYC).", "Our DFT code, r²SCAN single point with band energies (18 atoms, 24 k-points, bands at 49 k-points): 18 s on 16 vCPUs (AMD EPYC).", "Our DFT code, r²SCAN single point with band energies (18 atoms, 24 k-points, bands at 8 k-points): 21 s on 4 vCPUs (AMD EPYC).", "Our DFT code, HSE06 single point (18 atoms, 32 k-points): 1.9 min on 32 vCPUs (Intel Xeon).", "Our DFT code, r²SCAN single point with band energies (18 atoms, 45 k-points, bands at 4 k-points): 22 s on 4 vCPUs (Intel Xeon).", "Our DFT code, r²SCAN DFPT Γ-point phonons, permittivity and Born charges with their ground state (18 atoms, 36 k-points, further k-points of its own for the field's response): 56 s on 16 vCPUs (AMD EPYC).", "Our DFT code, r²SCAN DFPT Γ-point phonons with their ground state (18 atoms, 120 k-points): 73 s on 16 vCPUs (AMD EPYC).", "pydefect, finite-size charge corrections, 9 runs: 2 to 4 s each on 4 vCPUs (AMD EPYC), summing to 25 s.", "Its runs, timed or not, include those on the perfect crystal, and the semilocal search for the defect's structures."]}}